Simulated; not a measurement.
{"material": "Hf₂Ga₃ on AlN(0001)", "family": "contacts to nitride semiconductors", "design": {"semiconductor": "AlN", "face": "(0001)", "contact": "Hf2Ga3"}, "name": "Hf₂Ga₃ on AlN(0001)", "semiconductor": "AlN", "semiconductor_face": "(0001)", "contact": "Hf2Ga3", "contact_structure": "relaxed from COD 1522706", "contact_space_group": "Fdd2", "spin": "none, so any magnetic order is left out", "terminating_element": null, "segregated_element": null, "method": "Periodic cells of alternating semiconductor and contact, each with two interfaces and its own orientation of the contact, which takes the strain. The learned potential PET-MAD chose each cell's endings and arrangement. Our DFT code then relaxed all but the semiconductor's middle in r²SCAN (PAW, 480 eV). A barrier joins r²SCAN's Fermi level to the bulk's HSE06 band edges through the electrostatic potential in that middle, with spin–orbit coupling in the valence edge. It is the named face's, and the interface energy is the mean of that face's and the opposite one's. The interface energy is against the bulk semiconductor and the strained contact, whose strain energy is the learned potential's, at the chemical potentials given, which are in the middle of any range that is left free, and against the pure element for any added atoms. That with no reservoir has each cell at the potentials that favour it least, of those that the two crystals allow. A relaxation has settled once its forces are under 0.12 eV/Å and the next step promises under 0.03 eV, or once they are under 0.35 eV/Å and two steps have gained under 0.03 eV.", "check_against_measurements": {"summary": "This method failed its comparison with measurements on such contacts. Against published electron barriers of 13 contacts on GaN and AlN, it was 1.16 eV off (root mean square), though studies of n-type and p-type layers differ by more than that among themselves. Within one study, the difference between two contacts was 1.00 eV off, which is worse than the 0.42 eV of predicting none. AlGaN₂, BN, most compounds and interface energies are unchecked. That comparison came before the search was made to favour stoichiometric faces, and a rerun of most of its cases was still worse than predicting none. The calculated gaps of GaN and AlN are 3.15 and 5.61 eV, against a measured 3.43 (Liu et al., MRS Proceedings) and 6.02 (Physical Review B 82, 075208, 2010). So these values are this method's, and aren't known to be a real contact's.", "properties": {}}, "notes": ["with one cell, the barrier is that of the arrangement found, and another search could give a different one", "on this polar face the barrier is rough, as the potential's slope in the semiconductor's middle is followed in a straight line to the face", "every interface is clean and at 0 K; the search lets the outer 3 to 4 Å of each crystal mix, which for a reactive metal can take up most or all of the contact, as that may be only 11 Å thick", "the search is short and can miss the lowest arrangement, and the barriers have no image lowering or band bending", "the k-mesh is shifted to leave out the zone's centre, so states at a band's very edge aren't sampled; a negative barrier means that the Fermi level lies in the band, and its size is rough", "VASP supplied the band edges' small steps from the k-mesh to the true extrema, and the spin–orbit shift", "in choosing the cells, any more or less N than a stoichiometric face has was priced at whichever end of the semiconductor's range of chemical potentials favours it least", "the search could add or remove outer atoms, so the element that meets the contact needn't be the one that usually ends this face"], "electron_barrier_eV": 2.46, "hole_barrier_eV": 3.15, "hse06_band_gap_eV": 5.61, "interface_energy_J_per_m2": 2.09, "interface_energy_with_no_reservoir_J_per_m2": 2.46, "values_are": "means over the cells", "cells_without_a_result": 0, "barrier_standard_error_eV": 0.27, "barrier_standard_error_is": "from the 0.27 eV by which such a contact's cells usually scatter", "chemical_potentials_against_the_elements_eV": {"Al": -1.63, "N": -1.63, "Hf": -0.7, "Ga": -0.47}, "cells": [{"contact_face": "(010)", "contact_strains_percent": [-0.5, -1.2], "area_angstrom2": 25.1, "formula": "Al27Ga16Hf9N27", "electron_barrier_eV": 2.46, "hole_barrier_eV": 3.15, "interface_energy_J_per_m2": 2.09, "rough_electron_barrier_at_the_opposite_face_eV": 2.89, "k_mesh": [6, 6, 1], "largest_force_eV_per_angstrom": 0.021, "relaxation_settled": true, "thickest_mixed_layer_angstrom": 0.0, "contact_atoms": 25, "contact_atoms_over_3.6_angstrom_from_the_semiconductors": 19, "structure_from_the_learned_potential": {"lattice_angstrom": [[0.0, 5.38, 0.0], [-4.659, -2.69, 0.0], [1.529, 2.708, 40.242]], "species": ["Hf", "Ga", "Hf", "Ga", "Ga", "N", "N", "N", "Al", "Al", "Al", "N", "N", "N", "Al", "Al", "Al", "N", "N", "N", "Al", "Al", "Al", "N", "N", "N", "Al", "Al", "Al", "N", "N", "N", "Al", "Al", "Al", "N", "N", "N", "Al", "Al", "Al", "N", "N", "N", "Al", "Al", "Al", "N", "N", "N", "Al", "Al", "Al", "N", "N", "N", "Al", "Al", "Al", "Ga", "Ga", "Ga", "Hf", "Ga", "Hf", "Ga", "Ga", "Hf", "Ga", "Hf", "Ga", "Ga", "Hf", "Ga", "Hf", "Ga", "Ga", "Hf", "Ga"], "cartesian_positions_angstrom": [[-3.853, -1.367, -14.5], [-1.604, 0.101, -13.744], [-1.56, 2.715, -12.565], [-4.382, 2.536, -12.17], [-3.418, 0.121, -12.134], [-1.552, 2.69, -10.405], [-4.649, -2.688, -10.209], [-3.117, -0.005, -10.194], [-1.552, 4.473, -9.68], [-0.02, 1.792, -9.652], [-3.086, 1.8, -9.645], [-1.551, 4.469, -7.792], [-0.014, 1.797, -7.774], [-3.092, 1.799, -7.77], [-3.104, -0.004, -7.178], [-0.002, -0.002, -7.175], [-1.552, 2.692, -7.148], [-3.104, -0.003, -5.285], [-0.001, -0.001, -5.283], [-1.554, 2.69, -5.266], [0.002, 1.792, -4.675], [-1.553, 4.485, -4.673], [-3.109, 1.79, -4.675], [0.0, 1.793, -2.781], [-1.553, 4.483, -2.781], [-3.106, 1.793, -2.781], [-3.106, 0.0, -2.193], [0.0, 0.0, -2.193], [-1.553, 2.69, -2.193], [-3.106, 0.0, -0.294], [0.0, 0.0, -0.294], [-1.553, 2.69, -0.294], [0.0, 1.793, 0.294], [-1.553, 4.483, 0.294], [-3.106, 1.793, 0.294], [0.0, 1.793, 2.193], [-1.553, 4.483, 2.193], [-3.106, 1.793, 2.193], [-3.106, 0.0, 2.781], [0.0, 0.0, 2.781], [-1.553, 2.69, 2.781], [-3.106, 0.0, 4.694], [0.001, 0.001, 4.685], [-1.554, 2.689, 4.694], [-0.0, 1.79, 5.263], [-1.548, 4.486, 5.26], [-3.11, 1.795, 5.264], [-1.543, -0.891, 7.174], [0.001, 1.785, 7.18], [-3.115, 1.799, 7.184], [-3.103, -0.002, 7.726], [-1.551, 2.694, 7.724], [-0.004, 0.002, 7.768], [-3.099, -0.007, 9.629], [-1.554, 2.699, 9.626], [-0.004, 0.003, 9.745], [-3.083, 1.782, 10.223], [-0.004, 1.823, 10.248], [-1.572, 4.469, 10.277], [-2.381, 1.366, 12.703], [-4.608, 0.061, 12.707], [-2.306, -1.265, 12.855], [-4.63, -2.623, 13.973], [-1.387, 2.388, 14.796], [-3.191, 0.164, 15.332], [-0.877, 4.317, 16.375], [-3.222, 2.928, 16.494], [-0.875, 1.539, 17.444], [-3.806, 0.91, 18.112], [-2.178, -1.189, 18.869], [-4.509, -2.464, 19.752], [-2.182, 1.566, 19.977], [-4.518, 0.167, 20.842], [-1.51, -0.432, 21.578], [-3.203, 2.854, 22.297], [-0.859, 1.556, 23.244], [-3.233, 0.21, 23.351], [-0.866, 4.251, 24.262], [-3.639, -1.708, 25.113]]}, "structure_relaxed_in_r2scan": {"lattice_angstrom": [[0.0, 5.38, 0.0], [-4.659, -2.69, 0.0], [1.534, 2.764, 40.259]], "species": ["Hf", "Ga", "Hf", "Ga", "Ga", "N", "N", "N", "Al", "Al", "Al", "N", "N", "N", "Al", "Al", "Al", "N", "N", "N", "Al", "Al", "Al", "N", "N", "N", "Al", "Al", "Al", "N", "N", "N", "Al", "Al", "Al", "N", "N", "N", "Al", "Al", "Al", "N", "N", "N", "Al", "Al", "Al", "N", "N", "N", "Al", "Al", "Al", "N", "N", "N", "Al", "Al", "Al", "Ga", "Ga", "Ga", "Hf", "Ga", "Hf", "Ga", "Ga", "Hf", "Ga", "Hf", "Ga", "Ga", "Hf", "Ga", "Hf", "Ga", "Ga", "Hf", "Ga"], "cartesian_positions_angstrom": [[-3.836, -1.372, -14.534], [-1.598, 0.08, -13.683], [-1.562, 2.665, -12.528], [-4.364, 2.564, -12.143], [-3.429, 0.15, -12.121], [-1.553, 2.689, -10.364], [-4.65, -2.681, -10.175], [-3.114, -0.008, -10.157], [-1.55, 4.477, -9.683], [-0.014, 1.797, -9.649], [-3.088, 1.797, -9.648], [-1.55, 4.469, -7.768], [-0.016, 1.799, -7.75], [-3.092, 1.801, -7.751], [-3.104, -0.002, -7.185], [-0.002, -0.002, -7.18], [-1.553, 2.694, -7.148], [-3.105, -0.001, -5.277], [-0.001, -0.001, -5.274], [-1.553, 2.692, -5.256], [0.002, 1.792, -4.683], [-1.553, 4.486, -4.681], [-3.108, 1.791, -4.683], [0.0, 1.793, -2.781], [-1.553, 4.483, -2.781], [-3.106, 1.793, -2.781], [-3.106, 0.0, -2.193], [0.0, 0.0, -2.193], [-1.553, 2.69, -2.193], [-3.106, 0.0, -0.294], [0.0, 0.0, -0.294], [-1.553, 2.69, -0.294], [0.0, 1.793, 0.294], [-1.553, 4.483, 0.294], [-3.106, 1.793, 0.294], [0.0, 1.793, 2.193], [-1.553, 4.483, 2.193], [-3.106, 1.793, 2.193], [-3.106, 0.0, 2.781], [0.0, 0.0, 2.781], [-1.553, 2.69, 2.781], [-3.108, 0.002, 4.687], [-0.002, 0.001, 4.675], [-1.556, 2.69, 4.685], [-0.003, 1.788, 5.269], [-1.55, 4.487, 5.267], [-3.114, 1.798, 5.27], [-1.544, -0.889, 7.167], [-0.007, 1.784, 7.171], [-3.12, 1.802, 7.174], [-3.109, -0.002, 7.733], [-1.557, 2.695, 7.741], [-0.006, 0.003, 7.796], [-3.107, -0.004, 9.61], [-1.558, 2.699, 9.626], [-0.005, 0.005, 9.755], [-3.076, 1.771, 10.249], [-0.003, 1.839, 10.268], [-1.591, 4.47, 10.287], [-2.395, 1.378, 12.72], [-4.587, 0.008, 12.726], [-2.253, -1.244, 12.853], [-4.607, -2.626, 14.052], [-1.388, 2.433, 14.824], [-3.158, 0.156, 15.346], [-0.854, 4.306, 16.425], [-3.198, 2.922, 16.539], [-0.85, 1.515, 17.485], [-3.784, 0.901, 18.143], [-2.148, -1.198, 18.902], [-4.482, -2.48, 19.794], [-2.158, 1.551, 20.017], [-4.491, 0.15, 20.873], [-1.5, -0.446, 21.613], [-3.181, 2.836, 22.339], [-0.839, 1.527, 23.276], [-3.202, 0.185, 23.391], [-0.834, 4.21, 24.304], [-3.693, -1.703, 25.156]]}}], "notes_on_the_results": {"notes": ["the search could add or remove atoms at the chemical potentials given, as if from a reservoir, and the interface energy includes what that gained; had the two crystals been their only source, with pure elements left over, the same cells would give 2.46 J/m², or less if those elements reacted in turn"]}, "run_times": ["structure search with the learned potential PET-MAD (79 atoms): 424 s on 16 vCPUs (AMD EPYC).", "r²SCAN relaxation in our DFT code (79 atoms): 145 s on 16 vCPUs (AMD EPYC).", "r²SCAN single point in our DFT code (79 atoms): 167 s on 16 vCPUs (AMD EPYC)."]}